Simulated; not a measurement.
{"formula": "AuSe", "space_group": "C2/m", "property": "relaxed structure and ground state", "method": {"name": "PBE0", "program": "dft", "in_general": "The crystal is relaxed with density functional theory in a plane-wave PAW code, using PBE0, a hybrid functional with a quarter of exact exchange, with spin. DFT starts from a learned potential's guess (PET-MAD or PET-OMat) where that lies near the starting structure, and from the starting structure too where the guess goes far. A few collinear magnetic orders are tried wherever a moment survives, and the relaxation keeps the starting symmetry unless such an order lowers it. All this is at 0 K, for perfectly ordered crystals, without zero-point energy, spin–orbit coupling, a Hubbard U or long-range dispersion forces. Here r²SCAN relaxes each crystal first and searches its magnetic orders. PBE0 then relaxes it again on a coarser k-mesh, and its energy is corrected to the usual mesh by the change that r²SCAN shows between the two. In HSE06, where we tested it, that leaves an error of about 2 meV per atom in an insulator, and up to 20 in a metal. Where both functionals give a crystal no moments and a gap of over 0.15 eV, and r²SCAN shows that the coarser mesh displaces its structure, that is corrected in the same way.", "caveats": ["Another known form has the same space group, so a measurement may be of that."]}, "caution": "Some of these results are doubtful; see the notes after them.", "values": {"volume_Å3_per_atom": 27.7, "density_g_per_cm3": 8.27, "formation_energy_eV_per_atom": -0.132, "band_gap_eV": 1.56, "least_direct_gap_eV": 2.59, "magnetic_order": "none"}, "structure": {"cell": {"a": 9.692, "b": 3.682, "c": 6.358, "beta": 102.4}, "sites": [["Au", "2a", 0, 0, 0], ["Au", "2d", 0, 0.5, 0.5], ["Se", "4i", 0.1319, 0, 0.7174]], "relaxed_in": "PBE0", "starting_structure": "a measured one from the Crystallography Open Database", "before_relaxation": {"space_group": "C2/m", "cell": {"a": 8.355, "b": 3.663, "c": 6.262, "beta": 106.03}, "sites": [["Au", "2a", 0, 0, 0], ["Au", "2d", 0, 0.5, 0.5], ["Se", "4i", 0.162, 0, 0.732]]}}, "measured": ["Measured at an unlisted temperature: a = 8.355 Å, b = 3.663 Å, c = 6.262 Å and β = 106.03° (Rabenau and Schulz, Journal of the Less Common Metals, 1976; COD 1510294). The relaxed volume is 20.3% larger. In the measured cell, the relaxed fractional coordinates put every atom within 0.25 Å of its measured place."], "notes_on_the_results": {"notes": ["Relaxed AuSe: space group C2/m, 4 atoms in the primitive cell, 27.70 Å³ per atom, 8.27 g/cm³", "Neighbours: Au1 has 2 Se at 2.42 Å (180° apart). Au2 has 4 Se at 2.48 Å [AuSe₄ square, angles 84 to 96°]. Se has 3 Au (1 at 2.42 and 2 at 2.48 Å). The shortest Au–Au distance is 3.67 Å.", "The strongest bonds, judged by their lengths, form layers, and the shortest contact between those is Au–Se at 4.07 Å.", "Formation energy: −0.132 eV per atom, from fcc Au (space group Fm-3m) and trigonal Se (space group P3_121).", "Magnetism: no moments.", "r²SCAN had relaxed the crystal to 25.08 Å³ per atom.", "Band gap (PBE0): 1.56 eV, indirect, from the zone-boundary point k = (1, 0, −0.5) to a point near k = (1, 0.3, 0). The least direct gap is 2.59 eV, at a point near k = (0.71, 0.22, 0.25). On this structure r²SCAN's gap is 0.61 eV, and its least direct gap is 1.48 eV. Here k is in the reciprocal axes of the conventional cell."], "on_the_method": {"caveats": ["Its layers, chains or molecules are all but unbound in this functional, so its volume probably depends on where the relaxation stopped."]}}, "run_times": {"this_calculation": ["r²SCAN single point, 4 runs (4 atoms): from 5 s (98 k-points, spin-polarised) to 9 s (384 k-points) on 4 vCPUs (AMD EPYC), summing to 28 s.", "r²SCAN relaxation (4 atoms, 192 k-points, 8 steps): 11 s on 4 vCPUs (AMD EPYC).", "r²SCAN relaxation (4 atoms, 400 k-points, 2 steps): 3 s on 16 vCPUs (AMD EPYC).", "PBE0 relaxation, 2 runs (4 atoms): 21 s (72 k-points, 3 steps) and 36 s (100 k-points, 8 steps) on 16 vCPUs (AMD EPYC).", "r²SCAN single point with band energies, 4 runs (4 atoms, 200 k-points): from 6 s (bands at 15 k-points) to 16 s (bands at 321 k-points) on 4 vCPUs (AMD EPYC), summing to 36 s.", "PBE0 single point (4 atoms, 162 k-points): 26 s on 16 vCPUs (Intel Xeon).", "PBE0 single point with band energies (4 atoms, 162 k-points, bands at 5 k-points): 14 s on 16 vCPUs (AMD EPYC).", "Together these used 32 vCPU-minutes."]}}